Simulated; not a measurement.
{"formula": "Y2NiAuAl4", "space_group": "Amm2", "property": "optical response and colour of a metal", "method": {"name": "r²SCAN", "program": "dft", "known_error": "In our tests on 21 metals, its reflectance near 633 nm missed the measured one by 4 percentage points in the median, but by 19 to 28 in copper, TiN and AuAl₂, and in an earlier test by 38 in VN."}, "notes": ["The spectrum is that of independent particles, without local fields or spin–orbit coupling. The free electrons' damping isn't calculated, but taken as 0.1 eV. The transitions between bands are smeared by 0.1 eV, and their lifetimes, which would smooth peaks and dips, are left out.", "A reflectance is a flat surface's at normal incidence, and the colour is that of its mirror reflection in daylight. They and ε are means over polarisations. The film is free-standing and has that mean ε, and the sunlight is AM1.5G. The sphere is far smaller than the wavelength, and a value for a range is a mean over photon energy.", "The lowest plasmon is taken as the first energy at which ε₁ rises through zero with an ε₂ under 2, or under 5 if that zero is sharp. The strongest peak of energy loss can lie far higher. Over 8 eV ε₁ often grazes zero, so the plasmon can be many eV wide, and another zero could have counted. Its energy hasn't been tested against measurement."], "values": {"unscreened_plasma_energy_of_free_electrons_eV": 3.56, "least_unscreened_plasma_energy_over_polarisations_eV": 2.59, "polarisation_of_plasmon_and_onset": "along b", "lowest_plasmon_eV": 14.7, "interband_onset_eV": null, "reflectance_percent": {"450 nm": 51, "550 nm": 55, "633 nm": 58, "650 nm": 58}, "permittivity_at_633_nm": {"ε1": -0.78, "ε2": 26}, "interband_ε2": {"0.5 eV": 11, "0.75 eV": 14, "1 eV": 17, "1.25 eV": 25, "1.5 eV": 36, "2 eV": 25, "3 eV": 13, "5 eV": 8.1}, "plasmonic_quality_−ε1/ε2_at_633_nm": 0.03, "colour_CIELAB": {"L*": 79, "a*": 1, "b*": 4, "C*": 4}, "sunlight_absorbed_by_an_opaque_piece_percent": 45, "daylight_through_a_10_nm_film_percent": 21, "width_of_hyperbolic_range_eV": 0.14, "absorption_of_a_small_sphere_in_water_um2_per_um3": {"400 to 700 nm": 14, "700 to 1350 nm": 3.6}, "mean_interband_ε2_from_800_to_2500_nm": 21}, "structure": {"cell": {"a": 6.865, "b": 4.219, "c": 10.277}, "sites": [["Y", "2a", 0, 0, 0], ["Y", "2b", 0.5, 0, 0.1352], ["Ni", "2a", 0, 0, 0.2754], ["Au", "2b", 0.5, 0, 0.8532], ["Al", "4c", 0.1865, 0, 0.7121], ["Al", "4c", 0.2914, 0, 0.4152]], "relaxed_in": "r²SCAN", "starting_structure": "a calculated one from the Open Quantum Materials Database"}, "ground_state": {"method": "r²SCAN", "program": "dft", "energy_above_hull_meV_per_atom": 33, "magnetic_order": "none"}, "notes_on_the_results": {"notes": ["The free electrons' plasma energy is 3.56 eV (2.6 along a, 4.2 along b and 3.7 along c). The plasmon is given for light polarised along b, where the crystal conducts best. That polarisation's ε₁ first rises through zero at 0.87 eV, but with an ε₂ of 14 that is too damped to count as a plasmon. The lowest zero that is sharp, or has little loss, is the plasmon at 14.70 eV.", "Up to 8 eV, the mean ε₂ of the transitions between bands has a local peak of 36 at 1.5 eV. For light polarised along b, the ε₂ of the transitions between bands is already over 1 at 0.3 eV, the lowest energy that is looked at, so no onset is given. A clear window, in which it stays under 1 just above the plasmon, is looked for only where the plasmon lies under 5 eV.", "At 633 nm, by axis, ε is −0.31 + 28i along a, −2.5 + 24i along b and 0.51 + 25i along c. Depending on the polarisation, it reflects 59% along a, 59% along b and 57% along c, a contrast of 2 points.", "The absorption of a small sphere of it in water has no strong, clear peak between 0.5 and 5 eV, but rises to 66 μm² per μm³ by 5 eV. The sphere's plasmon needs ε₁ near −3.5 and a small ε₂.", "From 0.54 eV to 0.68 eV the crystal is hyperbolic: ε₁ is negative for one polarisation and positive for another, and in both larger in size than ε₂. The loss matters least at 0.63 eV, where ε is 25 + 19i along a, −23 + 17i along b and −7.5 + 13i along c. Its lower end is set by the positive ε₁, and just beyond it ε is 17 + 17i along a. Its upper end is set by the negative ε₁, and just beyond it ε is −15 + 15i along b."]}, "run_times": {"this_property": ["r²SCAN single point with independent-particle optics (8 atoms, 480 k-points, 240-point k-mesh for the optics, 95 bands, k·p interpolation between the k-points): 82 s on 4 vCPUs (AMD EPYC)."]}}